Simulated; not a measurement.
{"fragment": "H", "formula": "H", "covered_by": "Cl*, 8 in the cell, or 7.8 a nm²", "face": "IrAl(110)", "about": "Part of a network of reactions for the thermal atomic layer deposition of IrAl on itself. The slab was cut from the crystal at rev-vdW-DF2's lattice (a = 3.006 Å), and is 6.5 Å thick, with its lowest 50% of atoms held and Al and Ir outermost. In rev-vdW-DF2 it had the lowest surface energy, by only 1 to 3%, of 8 endings of 5 low-index faces that aren't polar, each in its smallest cell, at chemical potentials midway between those of the film's equilibria with its two neighbouring solids. In rev-vdW-DF2's tests of this slab with Cl, CO and an adatom, a finer k-mesh than the energies' moved an energy of adsorption by up to 0.04 eV (2.2%), a wider cell (where the site was the same) by 0.02 eV (1.0%), and more held layers by 0.08 eV (4.1%), where the percentages are of those energies' mean size.", "method": "Plane-wave PAW DFT in our DFT code. rev-vdW-DF2 made the structures and vibrations, from starts that learned potentials proposed, and r²SCAN+rVV10, optB88-vdW and RPBE are single points on those structures. optB88-vdW is close kin to rev-vdW-DF2, so their agreement shows little. RPBE has no dispersion, so it binds large fragments too weakly, to the slab and to each other. A star marks what is adsorbed. Energies are electronic, with no zero-point energy unless they say so. PET-MAD ran with D3 dispersion. The slab is Al32Ir32, with its lowest 32 atoms held, in a cell of 1.02 nm² by 22.5 Å, with a dipole correction. Its k-mesh is 2×2 shifted for structures and 3×3 for energies, which are extrapolated from a Gaussian smearing of 0.2 eV. Each energy had a search for lower electronic states. rev-vdW-DF2's also tested for a magnet, and the other methods have spin only where it found one. In a bond or a structure the slab's atoms are marked (s) and the layer's (l), and z is from the slab's highest atom under the layer alone. Atoms count as bonded within 1.22 times the sum of their covalent radii plus 0.1 Å, and hollows of different stacking aren't told apart. Wavenumbers are with the slab held still, so by the reduced mass the stretch of a bond to one of its atoms is too low, by up to about half where that atom is much the lighter. The layer is held still too, so the stretch of a heavy atom's bond to one of its light atoms can be several times too low. The layer's copies are spectators, and whatever the equation names is added to them. Every structure has that same count, which stay whole on the slab but are arranged anew, and its energy is taken against the layer alone, as its own search arranged it, which needn't be the lowest way. What is added can squeeze the spectators into the rest of a small cell, which can cost more than on a wide face at this coverage. Only a metal atom that is added, bare or in a complex, may bond to spectators, and not if one of its ligands is their like. Any other bond to one counts as another species, and so as another step. Whether such a layer would form, or last at a process's temperature, isn't tested here.", "the_layer_alone_in_rev-vdW-DF2": {"copies_by_their_bonds": {"Cl to 2 Al and 1 Ir": 8}}, "known_errors": ["Against 9 binding energies of H, O and small molecules on Ru, Rh and Ir, derived from measurements, the mean absolute error was 0.33 eV (29% of the mean size) in rev-vdW-DF2, 0.49 (43%) in r²SCAN+rVV10, 0.33 (29%) in optB88-vdW and 0.29 (25%) in RPBE. In rev-vdW-DF2, all of them were too strong. RPBE's error is mostly that of NH₃ and two alkanes, which it binds too weakly or not at all. In rev-vdW-DF2, 7 differences between them of over 0.2 eV (0.61 on average) were 25% off, and 100% had the right sign. So rev-vdW-DF2 missed our pass mark (0.2 eV and 25%, with differences under 50% off and 85% right in sign). Trends between faces are barely tested. No measured case had a halogen, a precursor or a large ligand, or was on Mo or a compound.", "That check is of clean faces. Among spectators only two values were checked, water's binding among O on Ru and CO's barrier to burning among O on Rh (with 0.44 of a layer, against the measured 0.5), and the mean absolute error was 0.18 eV (20% of the mean size) in rev-vdW-DF2, 0.33 (37%) in r²SCAN+rVV10, 0.18 (21%) in optB88-vdW and 0.27 (30%) in RPBE. These are too few for a pass.", "A lower arrangement may exist. A fragment that is no step's reactant has seldom had such a start.", "Of 161 random states and tops on covered faces, a search twice as long from another seed found one lower by over 0.1 eV for 29 (18%), by 1.12 eV at most, and only a higher one for 25. It found one for 1 of the 2 that had none.", "In 14 random cases with no spin in the narrower cells, VASP's r²SCAN+rVV10 gave the saddles' heights over their two ends within 0.008 eV of this program's on average (1.0% of their mean size), and 0.04 eV at worst."], "search": "The learned potential PET-MAD relaxed 72 starts, and then 32 changes to the lowest. Some were set aside, as it bonded to a spectator (12 starts). Another learned potential relaxed the lowest again. DFT relaxed 2 of the proposed structures.", "reaction": "0.5 H2(g) → H*", "its_energy_eV": {"covered": {"rev-vdW-DF2": -0.29, "r²SCAN+rVV10": -0.48, "optB88-vdW": -0.22, "RPBE": -0.15, "range": "0.33 eV, 116% of their mean size (0.26 eV without RPBE)", "signs": "agree"}, "clean": {"rev-vdW-DF2": -0.62, "r²SCAN+rVV10": -0.73, "optB88-vdW": -0.57, "RPBE": -0.52}}, "rise_from_the_clean_face_eV": {"rev-vdW-DF2": 0.33, "r²SCAN+rVV10": 0.25, "optB88-vdW": 0.36, "RPBE": 0.37, "range": "0.12 eV, 37% of their mean size (0.11 eV without RPBE)", "signs": "agree"}, "in_rev-vdW-DF2": {"bonded": "H to 1 Ir", "bonded_on_the_clean_face": "H to 1 Ir", "bonds_to_the_slab_Å": {"H1–Ir(s)": [1.63]}, "bader_charge_e": -0.26, "work_function_eV": {"the_layer_alone": 5.58, "with_it": 5.58}, "wavenumbers_cm-1": "605 854 1988", "to_the_nearest_spectators_Å": ["H1–Cl(l) 2.37", "H1–Cl(l) 2.69", "H1–Cl(l) 3.13"], "structure_Å": "H1 0.00 0.00 0.86; Ir(s) 0.83 -0.71 -0.35; Cl(l) -1.93 0.98 1.83; Cl(l) 1.97 -1.62 1.72; Cl(l) 1.81 2.36 1.81"}, "run_times": ["a search for a fragment's layers with the learned potential PET-MAD (80 atoms): 2,032 s on 16 vCPUs (AMD EPYC).", "anneals by molecular dynamics, and relaxations with a learned potential, and not DFT (72 atoms): 93 s on one shared H100.", "relaxations with a learned potential, and not DFT, 2 runs (72 to 73 atoms): 1 to 2 s each on one shared H100.", "rev-vdW-DF2 relaxation of a slab in our DFT code, 6 runs (72 to 73 atoms): 42 to 197 s each on 16 vCPUs (AMD EPYC, Intel Xeon).", "rev-vdW-DF2 single point on a slab in our DFT code, with a search for lower electronic states, 3 runs (72 to 73 atoms): 19 to 220 s each on 16 vCPUs (AMD EPYC).", "a search for a fragment's poses with the learned potential PET-MAD (65 atoms): 64 s on 16 vCPUs (Intel Xeon).", "a search for a fragment's poses among spectators with the learned potential PET-MAD (73 atoms): 161 s on 16 vCPUs (AMD EPYC).", "r²SCAN+rVV10 single point on a slab in our DFT code, with a search for lower electronic states, 2 runs (72 to 73 atoms): 115 to 119 s each on 16 vCPUs (AMD EPYC, Intel Xeon).", "optB88-vdW single point on a slab in our DFT code, with a search for lower electronic states, 2 runs (72 to 73 atoms): 40 to 44 s each on 16 vCPUs (AMD EPYC).", "RPBE single point on a slab in our DFT code, with a search for lower electronic states, 2 runs (72 to 73 atoms): 23 to 35 s each on 16 vCPUs (AMD EPYC).", "rev-vdW-DF2 force constants of an adsorbate by finite differences in our DFT code (73 atoms): 55 s on 16 vCPUs (AMD EPYC)."]}